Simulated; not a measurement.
{"formula": "Ca2NiSbO6", "space_group": "P2_1/m", "property": "plasma frequency and Fermi velocity", "method": {"name": "r²SCAN+U (U = 2.4 eV on Ni)", "program": "The DFT code and BoltzTraP2 26.3.1", "known_error": "In our tests on 28 metals, its plasma frequencies missed the measured ones by 13% in the median and were mostly too high, most of all in the magnets Fe and FeSn, at 1.7 and 2.6 times the measured."}, "notes": ["BoltzTraP2 interpolated the bands from 699 irreducible k-points. The sums over the Fermi surface are at 300 K, without spin–orbit coupling. The plasma frequency is Drude's, unscreened. All electrons are taken to have one mean free path λ, which isn't calculated. Correlations that make electrons heavier are left out.", "These figures depend on the U, and this method can leave a real Mott insulator metallic.", "These are the figures of the magnetic order that is given, and can change much with that order.", "The remaining notes are on the crystal's structure and ground state.", "r²SCAN+U can choose the wrong magnetic order, or give one to a crystal that really has none."], "caution": "Some of these results are doubtful; see the notes after them.", "structure": {"cell": {"a": 5.454, "b": 7.618, "c": 5.542, "beta": 87.85}, "sites": [["Ca", "2e", 0.0178, 0.25, 0.4381], ["Ca", "2e", 0.4936, 0.25, 0.9592], ["Ni", "2a", 0, 0, 0], ["Sb", "2d", 0.5, 0, 0.5], ["O", "2e", 0.5989, 0.25, 0.5329], ["O", "2e", 0.9134, 0.25, 0.0321], ["O", "4f", 0.2012, 0.0473, 0.7043], ["O", "4f", 0.3091, 0.0483, 0.2165]], "relaxed_in": "r²SCAN+U (U = 2.4 eV on Ni)", "starting_structure": "a calculated one from the Alexandria database"}, "values": {"plasma_frequency_eV": 0.22, "rms_fermi_velocity_1e5_m_per_s": 0.88, "resistivity_times_mean_free_path_1e-16_ohm_m2": null, "lowest_plasma_frequency_eV": 0.18, "highest_plasma_frequency_eV": 0.25, "resistivity_times_mean_free_path_along_best_axis_1e-16_ohm_m2": 878, "resistivity_times_mean_free_path_along_worst_axis_1e-16_ohm_m2": null, "spin_polarisation_of_current_percent": 100}, "ground_state": {"method": "r²SCAN+U", "program": "dft", "energy_above_hull_meV_per_atom": 58, "magnetic_order": "ferromagnetic", "kind_of_order_is_decided_in_this_method": false}, "notes_on_the_results": {"notes": ["The plasma frequency is 0.25 eV at 5° from [101], 0.21 at 6° from [10−1] and 0.18 along b, with a root mean square of 0.22.", "The resistivity times λ is 878 × 10⁻¹⁶ Ω m² at 9° from [101], 1100 at 8° from [10−1] and 1400 along b, with a harmonic mean of 1100. A product of over 999 isn't given as a value, since it is only rough, and the k-mesh's noise can make it far too low.", "The mean plasma frequency is 0.22 eV for the majority spin and 0.00 eV for the minority spin, which add in squares. In these sums the two spins have 0.03 and 0.00 states per eV and atom. With one relaxation time, the current's spin polarisation is 100%, in favour of the majority spin.", "A plasma frequency under 0.2 eV may be mostly the k-mesh's noise.", "In this method it has few carriers, whose number rests on a slight overlap of the bands, so these figures are only rough.", "The remaining notes are on the crystal's structure and ground state.", "The magnetic order is undecided, since the lowest states are too close to rank with confidence.", "The crystal comes out as a metal with its U, which suits insulators: a U favours moments, and an order of charges or orbitals that would open a gap can be missed."]}, "run_times": {"this_property": ["r²SCAN+U single point with band energies, 6 runs (20 atoms, 480 k-points, spin-polarised): from 58 s (bands at 100 k-points) to 99 s (bands at 350 k-points) on 16 vCPUs, summing to 7.8 min.", "BoltzTraP2, band interpolation and Boltzmann transport, 3 runs (20 atoms): from 3 s (6 bands, 100 irreducible k-points) to 4 s (7 bands, 699 irreducible k-points) on 4 vCPUs (Intel Xeon), summing to 10 s.", "Together these used 2.1 vCPU-hours."]}}